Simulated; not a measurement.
{"formula": "CrRh12Ir3", "space_group": "P4/mmm", "property": "Mössbauer parameters", "of": {"nucleus": "193Ir"}, "method": {"name": "r²SCAN", "program": "our DFT code", "known_error": "In our tests its isomer shifts missed 7 measured ones by 0.12 mm/s on average, of a range of 2.5, but none was in an alloy."}, "notes": ["The parameters are for atoms at rest. They are calculated with harder PAW data than usual. Velocities are for the γ ray of 73 keV. The splitting has the sign of eQVzz, for the ground level's tabulated quadrupole moment Q of +751 mb (Stone, IAEA, INDC(NDS)-0833, 2021). A site's number counts its element's sites in the structure's order.", "The hyperfine field rests on the calculated magnetic order, leaves out its orbital and dipolar parts, which can be as large, and isn't given as a value. It has hardly been tested at this nucleus, and may be several times off.", "The isomer shift is against Ir metal, from the density at the nucleus by a straight line that is fitted to the measured shifts of 7 sites. So few sites make the known error itself unsure, and five of them are complex ions, which we calculated in salts of our own choice. We have compared this nucleus's splitting with measurement in only one oxide, where they agreed.", "Spin–orbit coupling is left out, which can move the gradients at and beside Ir. In our tests it moved some heavy elements' by next to nothing, and Bi's in Bi₂Se₃ by over half.", "The gradients are those of the magnetic state, whose order, uneven filling of the orbitals or slight distortion can give a site a gradient or an asymmetry that the structure's symmetry forbids.", "In our repeats, our DFT code's and VASP's largest splittings of this nucleus differed by over a quarter in 8 of 34 crystals.", "The remaining notes are on the crystal's structure and ground state.", "r²SCAN puts the magnetic metals Cr, Fe and Co too low in energy beside many of their compounds, so one that has been made can seem unstable, most of all where that element is among its competing phases.", "r²SCAN can give a metal moments that are too large, or that the real one lacks, and can choose the wrong order."], "caution": "Some of these results are doubtful; see the notes after them.", "structure": {"cell": {"a": 3.803, "c": 15.234}, "sites": [["Cr", "1a", 0, 0, 0], ["Rh", "1c", 0.5, 0.5, 0], ["Rh", "1d", 0.5, 0.5, 0.5], ["Rh", "2h", 0.5, 0.5, 0.2492], ["Rh", "4i", 0, 0.5, 0.1242], ["Rh", "4i", 0, 0.5, 0.3745], ["Ir", "1b", 0, 0, 0.5], ["Ir", "2g", 0, 0, 0.2501]], "relaxed_in": "r²SCAN", "starting_structure": "a calculated one from the Alexandria database"}, "values": {"sites": {"Ir1": {"isomer_shift_mm_per_s": 0.67, "contact_hyperfine_field_T": null}, "Ir2": {"isomer_shift_mm_per_s": 0.69, "contact_hyperfine_field_T": null}}, "mean_isomer_shift_mm_per_s": 0.68}, "ground_state": {"method": "r²SCAN", "program": "our DFT code", "energy_above_hull_meV_per_atom": 21, "magnetic_order": "ferromagnetic", "kind_of_order_is_decided_in_this_method": false}, "notes_on_the_results": {"notes": ["At Ir1 the calculation gives a quadrupole splitting of +0.02 mm/s, from Vzz = +0.106 along c and η = 0 (a coarser mesh of k-points changes it by 0.06 mm/s), with Vzz in 10²¹ V/m². The mesh changes the quadrupole splitting by more than its size, so it isn't given as a value.", "At Ir1 the calculation gives a contact hyperfine field of −8.2 T, counted as positive along the crystal's net spin moment.", "At Ir2 the calculation gives a quadrupole splitting of −0.01 mm/s, from Vzz = −0.064 along c and η = 0 (a coarser mesh of k-points changes it by 0.03 mm/s), with Vzz in 10²¹ V/m². The mesh changes the quadrupole splitting by more than its size, so it isn't given as a value.", "At Ir2 the calculation gives a contact hyperfine field of +11.0 T, counted as positive along the crystal's net spin moment.", "By Löwdin's projections, Ir1's d orbitals hold 7.85 electrons, and dxy + dx²−y² − (dxz + dyz)/2 − dz² is 0.00, with z along the axis of Vzz; Ir2's d orbitals hold 7.84 electrons, and dxy + dx²−y² − (dxz + dyz)/2 − dz² is 0.00, with z along the axis of Vzz. These counts move charge from anions to cations, so they compare only between sites with like neighbours, and to about 0.03 electron. A positive imbalance makes Vzz more positive, but uneven p orbitals, which aren't counted, often outweigh it.", "The remaining notes are on the crystal's structure and ground state.", "The magnetic order is undecided, since the lowest states are too close to rank with confidence."]}, "run_times": {"this_property": ["Our DFT code, r²SCAN single point with electric field gradients, 2 runs (16 atoms, spin-polarised, 800 eV cutoff): 1.8 min (392 k-points) and 2.5 min (864 k-points) on 16 vCPUs (Intel Xeon).", "Our DFT code, r²SCAN single point (16 atoms, 1,296 k-points, spin-polarised): 73 s on 16 vCPUs (AMD EPYC).", "Together these used 88 vCPU-minutes."]}}